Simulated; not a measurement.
{"formula": "Ca5Si2As6", "space_group": "Pbam", "property": "spin–orbit splittings at the band edges", "method": {"name": "r²SCAN with spin–orbit coupling", "program": "dft", "known_error": "In our tests on 11 semiconductors with no atom heavier than tellurium, r²SCAN's split-off energies were typically 5% under the measured ones (in Carrier and Wei, arXiv:cond-mat/0403409), while its gaps are usually too narrow, and its spin splittings have had only one test against measurement (Sakano et al., arXiv:1205.3005)."}, "notes": ["The bands, and so the gap, were made self-consistent with spin–orbit coupling, with no atom moved.", "The crystal has an inversion, which with time reversal keeps every level twofold, so no band's spins are split.", "Coordinates of k are in the reciprocal axes of the conventional cell."], "caution": "The crystal's structure or ground state is in some doubt; see the notes after the results.", "structure": {"cell": {"a": 11.229, "b": 13.882, "c": 3.967}, "sites": [["Ca", "2a", 0, 0, 0], ["Ca", "4g", 0.0721, 0.2455, 0], ["Ca", "4g", 0.1589, 0.5068, 0], ["Si", "4h", 0.1778, 0.7148, 0.5], ["As", "4g", 0.1825, 0.8233, 0], ["As", "4h", 0.0102, 0.6167, 0.5], ["As", "4h", 0.162, 0.0985, 0.5]], "relaxed_in": "r²SCAN", "starting_structure": "a calculated one from the Alexandria database"}, "values": {"r²SCAN_gap_without_the_coupling_eV": 0.15, "r²SCAN_gap_with_the_coupling_eV": 0.14, "valence_top_at": "zone-boundary point k = (0.5, 0.5, 0)", "conduction_bottom_at": "Γ", "valence_spin_splitting_meV": 0, "valence_spin_splitting_coefficient_α_eV_Å": 0, "conduction_spin_splitting_meV": 0, "conduction_spin_splitting_coefficient_α_eV_Å": 0}, "ground_state": {"method": "r²SCAN", "program": "dft", "energy_above_hull_meV_per_atom": 46, "magnetic_order": "none"}, "notes_on_the_results": {"notes": ["Without the coupling, neither edge is a threefold level that lies clear of the other bands, so no split-off energy is given.", "The remaining notes are on the crystal's structure and ground state.", "Another structure of this formula, one built by analogy with a form of Ca₅Sn₂As₆, in space group Pbam too but with its atoms arranged differently, lies 20 meV per atom below the crystal.", "In r²SCAN, a gap as narrow as this crystal's is often half the real one, or less."]}, "run_times": {"this_property": ["r²SCAN+SOC single point with band energies (26 atoms, 24 k-points, with a search for the band edges over many further k-points): 48 s on 16 vCPUs (AMD EPYC)."]}}